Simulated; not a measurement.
{"formula": "WO3", "space_group": "P-1", "property": "point defect", "of": {"defect": "Cl on O's site", "site": ["O", "2i", 0.2154, 0.0342, 1.0052]}, "method": {"name": "r²SCAN supercell at one k-point, searched from several starting structures in PBEsol, relaxed in VASP, given its energies by single points in our DFT code, corrected for its size, and set against HSE06's band edges", "program": "VASP 6.6.1 for the supercells' structures, with our DFT code for their energies, our DFT code for the band edges and the permittivity, and pydefect 0.10.1 for the correction", "known_error": "Twenty donors' levels were 0.15 eV from measured ones on average, but the seven deeper than 0.1 eV were 0.4 off and the worst 1.4; formation energies were 0.5 eV off for Schottky and Frenkel pairs, nearly all in halides, and a like calculation of neutral oxygen vacancies was 0.8 eV off. All those tests but the oxygen vacancies' had VASP's energies for the supercells, and not our DFT code's. The cells weren't relaxed again in our DFT code, which would usually change the energies only slightly."}, "notes": ["Only the nearest neighbours are listed, so longer bonds may be left out. In such a compound of W, HSE06's gap may be too wide as well as too narrow, and the levels' depths err with it. The edges' error also passes into the formation energies of charged states, and of those with a shallow or localised carrier.", "The remaining notes are on the crystal's structure and ground state.", "The gap in r²SCAN is typically 20 to 30% too narrow, by our tests."], "caution": "Some of these results are doubtful; see the notes after them.", "structure": {"cell": {"a": 7.361, "b": 7.525, "c": 7.734, "alpha": 89.02, "beta": 89.31, "gamma": 89.33}, "sites": [["W", "2i", 0.2429, 0.022, 0.284], ["W", "2i", 0.2488, 0.5244, 0.2167], ["W", "2i", 0.2514, 0.5292, 0.7192], ["W", "2i", 0.257, 0.0267, 0.7815], ["O", "2i", -0.0001, 0.9667, 0.2828], ["O", "2i", 0.0019, 0.4663, 0.7805], ["O", "2i", 0.2178, 0.5351, 0.4947], ["O", "2i", 0.2154, 0.0342, 1.0052], ["O", "2i", 0.2169, 0.2586, 0.276], ["O", "2i", 0.214, 0.7588, 0.7693], ["O", "2i", 0.2855, 0.7589, 0.2246], ["O", "2i", 0.2835, 0.2585, 0.731], ["O", "2i", 0.2823, 0.488, 0.9947], ["O", "2i", 0.2843, 0.9871, 0.5054], ["O", "2i", 0.4979, 0.4655, 0.282], ["O", "2i", 0.4996, 0.0331, 0.2153]], "relaxed_in": "r²SCAN", "starting_structure": "a measured one from the Crystallography Open Database"}, "values": {"host_band_gap_eV": 2.97, "stable_charges": [1, 0], "further_charges_may_be_stable": true, "transition_levels": [{"charges": "+1/0", "above_valence_band_eV": 2.96, "below_conduction_band_eV": 0.01, "kind": "shallow donor"}], "formation_energy_with_fermi_level_at_valence_band_top_eV": {"+1": -1.79, "0": 1.17}, "formation_energy_with_fermi_level_in_mid_gap_eV": -0.31, "growth_for_these_energies": {"favours_the_defect": "most", "chemical_potentials_from_elements_at_0_K_eV": {"Cl": -1.2, "O": -2.3}, "in_equilibrium_with": ["Cl₂ gas at 1000 K and 1 bar", "solid W₉O₂₆ (structure by analogy)"]}}, "ground_state": {"method": "r²SCAN", "program": "our DFT code", "energy_above_hull_meV_per_atom": 0, "magnetic_order": "none"}, "notes_on_the_results": {"notes": ["Charges from +1 to −1 were calculated, in a supercell of 64 atoms whose images lie 10.5 Å apart. There, at one mean-value k-point, away from Γ, VASP relaxed ten defect structures with PBEsol, and then, with r²SCAN, the best at each charge that the defect held. A relaxation stops, often at its first step in the second functional, once it is predicted to gain under 4 meV more in the first or 8 meV in the second, and that gain is counted. One that runs out of steps may have up to 50 meV left. The size correction (after Kumagai and Oba) uses a static permittivity of 11 to 79 by axis. Of three sites it is on the one that is lowest at a charge of +1, by 0.16 and 0.46 eV in PBEsol. Its other charges were started only there, and on another site its levels may differ. Of the twelve sites that O has, only three were calculated.", "Aligned by the mean electrostatic potential, HSE06's valence-band top lies 0.68 eV below r²SCAN's, and its conduction-band bottom 0.29 eV above r²SCAN's, whose gap is 2.00 eV with the supercell's settings. These values leave out spin–orbit coupling, which narrows the ground state's gap by 0.05 eV. Unless it is said below, a deep level stays put while those edges move, so its depth changes by that edge's shift.", "The formation energies and levels are from single points in our DFT code with r²SCAN, at the same k-point, on the structures that VASP relaxed: the perfect cell's and the defect's at a charge of +1. The elements' energies are our DFT code's too, as the chemical potentials are. The structures, the spins, the orbitals that decide which states count and the band masses are VASP's. So are r²SCAN's own gap and band edges above.", "The level (+1/0) is shallow: no deeper state of its electron was found by a search that began in PBEsol, and a hydrogen-like model with a calculated band mass of 0.52 free-electron masses binds it by under 0.01 eV.", "At a charge of +1, it has 2 W at 2.38 to 2.51 Å and 5 O at 2.75 to 2.88 Å, where O had 2 W at 1.76 to 2.17 Å and 4 O at 2.70 to 2.75 Å, and lies 0.6 Å off the site.", "At a charge of −1 the extra electrons spread widely from each of the search's usual starting structures that settled in PBEsol, whose conduction band lies too low. So four distorted starting structures were relaxed again at a k-point where that band lies 0.35 eV higher. None gave a settled structure with those electrons localised in the gap. A DX centre isn't ruled out.", "Cl₂ and O₂ are taken as no richer than at 1000 K and 1 bar, and all else is at 0 K. With the Fermi level less than 1.79 eV above the valence-band top its energy is below zero, so it would form until it had pushed the Fermi level back."]}, "run_times": {"this_property": ["Our DFT code, r²SCAN single point, 3 runs: from 16 s (64 atoms, 1 k-point, charged cell) to 41 s (64 atoms, 1 k-point) on 4 vCPUs (Intel Xeon), summing to 74 s.", "Our DFT code, HSE06 single point (32 atoms, 3×3×3 k-mesh): 2.1 min on 32 vCPUs (AMD EPYC).", "Our DFT code, r²SCAN single point with band energies (32 atoms, 48 k-points, bands at 4 k-points): 31 s on 16 vCPUs (Intel Xeon).", "Our DFT code, r²SCAN DFPT Γ-point phonons, permittivity and Born charges with their ground state (32 atoms, 36 k-points, further k-points of its own for the field's response): 4.0 min on 16 vCPUs (AMD EPYC).", "pydefect, finite-size charge corrections, 11 runs: 1 to 3 s each on 4 vCPUs (AMD EPYC), summing to 27 s.", "Its runs, timed or not, include those on the perfect crystal, and any on an element, but not those behind its hull of competing phases."]}}